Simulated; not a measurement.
{"title": "SiH₂Cl₂(g) → SiHCl₂* + H*, at neighbouring atoms of two dimers in one row (bare Ge and bare Ge) on Ge(001)-2×1", "sort": "dissociative adsorption", "process": "epitaxy on Ge from the vapour, or its doping, pretreatment or contamination", "equation": "SiH₂Cl₂(g) → SiHCl₂* + H*", "surface": "Ge(001)-2×1: rows of dimers, eight to a cell. It is clean. The site is neighbouring atoms of two dimers in one row (Ge and Ge), which are bare. In the equation, * marks a group on the surface.", "molecules": ["dichlorosilane"], "series": [{"series": "dissociative adsorption, as the crystal changes (reaction: SiH₂Cl₂(g) → SiHCl₂* + H*; face: (001)-2×1; cover of the other sites: none; site: neighbouring atoms of two dimers in one row)", "what_changes": "the crystal", "here": "Ge, at neighbouring atoms of two dimers in one row (bare Ge and bare Ge)"}, {"series": "dissociative adsorption, as the reaction changes (crystal: Ge; face: (001)-2×1; cover of the other sites: none; at neighbouring atoms of two dimers in one row (bare Ge and bare Ge))", "what_changes": "the reaction", "here": "SiH₂Cl₂(g) → SiHCl₂* + H*"}, {"series": "dissociative adsorption, as the site changes (reaction: SiH₂Cl₂(g) → SiHCl₂* + H*; crystal: Ge; face: (001)-2×1; cover of the other sites: none)", "what_changes": "the site", "here": "at neighbouring atoms of two dimers in one row (bare Ge and bare Ge)"}, {"series": "dissociative adsorption, as the site's atoms change (reaction: SiH₂Cl₂(g) → SiHCl₂* + H*; crystal: Ge; face: (001)-2×1; cover of the other sites: none; site: neighbouring atoms of two dimers in one row)", "what_changes": "the site's atoms", "here": "at neighbouring atoms of two dimers in one row (bare Ge and bare Ge)"}], "method": {"slab": "The slab has 7 atomic layers, and was built at the bulk's r²SCAN+rVV10 lattice constants. Its lowest two layers are held, as is the underside's ending of H. The top's reconstruction and cover were chosen, and weren't tested against others. For this record DFT relaxed all but the 64 held atoms of the slab's 144 (Ge₁₁₂H₃₂), in a periodic cell of 16.00 by 16.00 Å at 90° (2.56 nm²) that is 27.5 Å high.", "dft": "Plane-wave PAW DFT in our DFT code, with a cutoff of 510 eV (around which the plane waves fade out), the single k-point (0.25, 0.25), Gaussian smearing of 0.02 eV and a dipole correction. Each gas is one molecule in a box, at the same cutoff. Structures were converged on r²SCAN+rVV10's own forces, to 0.03 eV/Å unless a doubt says otherwise, by our optimiser, in which a learned potential only chooses the next point. Each energy is then a single point with a search for lower electronic states, magnetic ones included. The values in HSE06-D3(BJ), rev-vdW-DF2 and RPBE are such single points on r²SCAN+rVV10's structures, and not those methods' own minima or saddles. RPBE has no dispersion term, so can put a state that dispersion binds, as it does a large adsorbed molecule, far too high.", "search": "Paths were searched with the potential PET-MAD (PET-MAD-S 1.6, learned from r²SCAN without spin), with D3(BJ) added. From 2 choices of reacting atoms it relaxed 112 poses with the bonds half made, tried to climb from 17 of them to saddles, and drove the bonds from 10 other starts, and found 12 paths, repeats included. 5 of the lowest paths were then tried in DFT. The record gives one that runs downhill from the gas if there is one, and otherwise the lowest, preferring those without side reactions. Each saddle has a negative curvature in DFT, and was followed down on both sides. A lower path, or another reaction altogether, may exist. Any barrier between the gas and the path's start wasn't searched for in DFT.", "zero_point_terms": "They are harmonic, from the vibrations of 12 atoms at and around the reacting bonds, with all the others held. Each is for r²SCAN+rVV10's own states, and needn't suit a method whose value is between others.", "warnings": "The optimiser's points go through the program's interface for dynamics, which can warn of a trajectory's energy whenever the search jumps to an unrelated structure. A real change of electronic state at a given structure shows against its single point, and is then listed as a doubt."}, "known_errors": ["This sort of step missed our check against measurements. Against 3 measured activation energies of hydrides' and HCl's sticking on Si(001) and Ge(001), with zero-point terms added and the lowest of our mechanisms for each, r²SCAN+rVV10 was off by 0.33 eV on average (98% of their mean size), and too low in each. On the same structures the error was 0.26 eV (77%) in HSE06-D3(BJ), 0.21 eV (62%) in rev-vdW-DF2, 0.19 eV (57%) in RPBE. An apparent activation energy of sticking is only a rough measure of the saddle's energy from the gas.", "In 94 random steps of this kind, a second search with two to four times the tries found a path more than 0.1 eV lower, or one with no barrier, in 6, where barriers averaged 1.0 eV. Six slower ones hadn't ended, and neither search can find a mechanism that wasn't among its routes.", "On our structures, mostly of non-metals, VASP's single points repeated 133 of r²SCAN+rVV10's barriers to 0.008 eV on average (1% of their mean size), and 159 reaction energies to 0.012 eV (1%). A finer k-mesh moved such values by under 0.01 eV on average (under 1%), and by 0.17 eV at most.", "Energies are electronic ones, extrapolated to no smearing, with no zero-point, thermal or entropy terms and no spin–orbit coupling. They hold for this slab and coverage, and the slab's size wasn't varied for this case."], "reacting_bonds": {"site_and_mechanism": "SiHCl₂ goes to a surface Ge atom and H to the other", "bonds_to_form": ["Si145–Ge15", "H148–Ge11"], "bonds_to_break": ["Si145–H148"]}, "outcome": "One saddle was found on the path.", "values": [{"quantity": "barrier", "definition": "The energy of the saddle less that of the adsorbed complex. The path itself starts 0.19 eV above the latter, and no barrier between those two was calculated.", "eV": {"r²SCAN+rVV10": 0.52, "HSE06-D3(BJ)": 0.64, "rev-vdW-DF2": 0.5, "RPBE": 0.28}, "agreement": "The slab's 3 methods with dispersion span 0.14 eV, or 27% of r²SCAN+rVV10's value.", "zero_point_term_to_add_eV": {"r²SCAN+rVV10": -0.06}}, {"quantity": "saddle's energy from the gas", "definition": "The energy of the saddle less that of the reactants apart. It's negative where the saddle lies below the gas's level.", "eV": {"r²SCAN+rVV10": -0.02, "HSE06-D3(BJ)": -0.07, "rev-vdW-DF2": 0.07, "RPBE": 0.68}, "agreement": "The slab's 3 methods with dispersion disagree on the sign, and span 0.14 eV.", "zero_point_term_to_add_eV": {"r²SCAN+rVV10": -0.05}}, {"quantity": "reverse barrier", "definition": "The energy of the saddle less that of the path's end.", "eV": {"r²SCAN+rVV10": 1.46, "HSE06-D3(BJ)": 1.5, "rev-vdW-DF2": 1.21, "RPBE": 1.23}, "agreement": "The slab's 3 methods with dispersion span 0.29 eV, or 20% of r²SCAN+rVV10's value.", "zero_point_term_to_add_eV": {"r²SCAN+rVV10": -0.05}}, {"quantity": "largest rise", "definition": "Each method's own largest rise from one state to a later one, between the reactants and the products, among the states that it calculated. In r²SCAN+rVV10 it's from the adsorbed complex to the saddle.", "eV": {"r²SCAN+rVV10": 0.52, "HSE06-D3(BJ)": 0.64, "rev-vdW-DF2": 0.5, "RPBE": 0.68}, "agreement": "The slab's 3 methods with dispersion span 0.14 eV, or 27% of r²SCAN+rVV10's value.", "zero_point_term_to_add_eV": {"r²SCAN+rVV10": -0.06}}, {"quantity": "adsorption energy", "definition": "The energy of the adsorbed complex less that of the reactants apart. It's negative where the gas binds, before it reacts. Only places near the reacting sites were searched.", "eV": {"r²SCAN+rVV10": -0.53, "HSE06-D3(BJ)": -0.71, "rev-vdW-DF2": -0.43, "RPBE": 0.39}, "agreement": "The slab's 3 methods with dispersion agree on the sign, and span 0.28 eV, or 53% of r²SCAN+rVV10's value. RPBE, without dispersion, has the opposite sign to r²SCAN+rVV10.", "zero_point_term_to_add_eV": {"r²SCAN+rVV10": 0.01}}, {"quantity": "reaction energy", "definition": "The energy of the path's end less that of the reactants apart. It's negative where the step releases energy. The product is the minimum in which this path ends, and may not be the lowest.", "eV": {"r²SCAN+rVV10": -1.47, "HSE06-D3(BJ)": -1.57, "rev-vdW-DF2": -1.14, "RPBE": -0.55}, "agreement": "The slab's 3 methods with dispersion agree on the sign, and span 0.43 eV, or 29% of r²SCAN+rVV10's value. RPBE, without dispersion, has the same sign as r²SCAN+rVV10.", "zero_point_term_to_add_eV": {"r²SCAN+rVV10": 0.0}}, {"quantity": "reaction energy to the lowest product found", "definition": "The same equation's energy, to the lowest product of a separate search over sites and conformers, which a learned potential proposed and DFT relaxed. No path to that product was calculated. This case's series take this value. Its route or site, before it relaxed: SiHCl₂ goes to a surface Ge atom and H to the other. In it Ge11 is bonded to H148, Ge27, Ge23 and Ge12; Ge15 is bonded to Si145, Ge31, Ge27 and Ge16; Si145 is bonded to H149, Cl147, Cl146 and Ge15; H148 is bonded to Ge11.", "eV": {"r²SCAN+rVV10": -1.53, "HSE06-D3(BJ)": -1.63, "rev-vdW-DF2": -1.2, "RPBE": -0.57}, "agreement": "The slab's 3 methods with dispersion agree on the sign, and span 0.43 eV, or 28% of r²SCAN+rVV10's value. RPBE, without dispersion, has the same sign as r²SCAN+rVV10."}], "rate_constants": {"about": "log₁₀ of rates in s⁻¹ over one saddle at one site, by harmonic transition-state theory. Each takes its method's energies, and r²SCAN+rVV10's quantum vibrations of the atoms that the zero-point terms cover, with those under 50 cm⁻¹ raised to that. The spread is that of the methods with dispersion. It isn't the whole error, since tunnelling, other paths, anharmonic motion and the other atoms' entropy are left out. None is given where a barrier is too low for the theory, or from a molecule that the method binds by under 3kT. They haven't been checked against measurements, and aren't rates of growth or etching.", "tables": [{"of": "From the gas over the saddle. It's for a free site and an ideal gas at 1 Torr, and holds while adsorbed molecules mostly desorb again. None is given where they would mostly fill the site.", "rates": [{"celsius": 300, "log10_per_second": {"r²SCAN+rVV10": 1.0, "HSE06-D3(BJ)": 1.5, "rev-vdW-DF2": 0.3, "RPBE": -5.1}, "spread_in_decades": 1.2}, {"celsius": 400, "log10_per_second": {"r²SCAN+rVV10": 1.0, "HSE06-D3(BJ)": 1.5, "rev-vdW-DF2": 0.4, "RPBE": -4.2}, "spread_in_decades": 1.1}, {"celsius": 500, "log10_per_second": {"r²SCAN+rVV10": 1.1, "HSE06-D3(BJ)": 1.4, "rev-vdW-DF2": 0.5, "RPBE": -3.5}, "spread_in_decades": 0.9}]}, {"of": "From the adsorbed complex over the saddle. The molecule can desorb instead, so this doesn't rank gases by how readily they react.", "rates": [{"celsius": 300, "log10_per_second": {"r²SCAN+rVV10": 8.0, "HSE06-D3(BJ)": 6.9, "rev-vdW-DF2": 8.2, "RPBE": null}, "spread_in_decades": 1.3}, {"celsius": 400, "log10_per_second": {"r²SCAN+rVV10": 8.6, "HSE06-D3(BJ)": 7.7, "rev-vdW-DF2": 8.7, "RPBE": null}, "spread_in_decades": 1.0}, {"celsius": 500, "log10_per_second": {"r²SCAN+rVV10": 9.1, "HSE06-D3(BJ)": 8.3, "rev-vdW-DF2": 9.2, "RPBE": null}, "spread_in_decades": 0.9}]}, {"of": "Backwards from the path's end over the saddle.", "rates": [{"celsius": 300, "log10_per_second": {"r²SCAN+rVV10": 0.3, "HSE06-D3(BJ)": 0.0, "rev-vdW-DF2": 2.5, "RPBE": 2.3}, "spread_in_decades": 2.5}, {"celsius": 400, "log10_per_second": {"r²SCAN+rVV10": 2.2, "HSE06-D3(BJ)": 1.9, "rev-vdW-DF2": 4.0, "RPBE": 3.9}, "spread_in_decades": 2.1}, {"celsius": 500, "log10_per_second": {"r²SCAN+rVV10": 3.5, "HSE06-D3(BJ)": 3.3, "rev-vdW-DF2": 5.2, "RPBE": 5.0}, "spread_in_decades": 1.9}]}]}, "notes": ["HSE06-D3(BJ)'s values are less sure, since the program warned of the saddle (dispersion reference change)."], "states": {"about": "All of these are r²SCAN+rVV10's, unless a key names another method. An atom's number is its place in the cell, and a bonded neighbour is any atom within about 1.3 times the sum of the covalent radii, which at a saddle can be a mere contact. Energies count from the surface before the step, with any arriving gas far away. An imaginary wavenumber is from DFT's curvature along a direction that the optimiser's model gave, so its size is a lower limit. Stiff vibrations are the harmonic ones above 1300 cm⁻¹, of the atoms around the reacting bonds alone. Bader's charges are left out where their basins were doubtful, and on a slab with covalent bonds between like atoms, where their signs can mislead. Löwdin's are on another scale, and are too positive by the electrons that their orbitals miss, as their mean shows. A slab's gap and edges are those of the whole thin slab at its k-points, surface states and underside included, so they aren't the material's own. Those points omit Γ, so they can overstate even the slab's gap, and serve only to compare states. Where a molecule has no bound empty level, its LUMO is a state of its box. The dipole is the whole cell's, and is positive where its positive end is on top.", "in_order": [{"state": "the surface before the step", "is": "a minimum", "bonded_neighbours_Å": {"Ge11": "Ge27 2.44, Ge23 2.44, Ge12 2.53", "Ge15": "Ge27 2.53, Ge16 2.53, Ge31 2.53"}, "loewdin_charges_e": {"Ge11": 0.2, "Ge15": -0.09, "mean of all atoms": 0.03}, "gap_eV": {"r²SCAN+rVV10": 0.72, "HSE06-D3(BJ)": 1.07}, "band_edges_from_the_vacuum_eV": {"r²SCAN+rVV10": {"highest_filled": -5.14, "lowest_empty": -4.41}, "HSE06-D3(BJ)": {"highest_filled": -5.23, "lowest_empty": -4.15}}, "dipole_e_Å": -0.1}, {"state": "the arriving gas", "is": "a molecule of SiH₂Cl₂", "lengths_Å": {"Si145–H148": 1.47}, "stiff_vibrations_per_cm": [2268, 2280], "bonded_neighbours_Å": {"Si145": "H148 1.47, H149 1.47, Cl146 2.04, Cl147 2.04", "H148": "Si145 1.47"}, "loewdin_charges_e": {"Si145": 0.97, "H148": -0.08, "mean of all atoms": 0.07}, "homo_lumo_gap_eV": {"r²SCAN+rVV10": 7.38, "HSE06-D3(BJ)": 8.03}}, {"state": "the adsorbed complex", "is": "a minimum off the path, the lowest that was found with the gas whole, which may lie at another site", "energy_eV": -0.53, "lengths_Å": {"Si145–H148": 1.47, "Cl146–Ge11": 2.73, "Si145–Ge10": 3.14}, "stiff_vibrations_per_cm": [2254, 2304], "bonded_neighbours_Å": {"Ge10": "Ge9 2.51, Ge26 2.52, Ge22 2.52", "Ge11": "Ge27 2.47, Ge23 2.47, Ge12 2.55, Cl146 2.73", "Si145": "H149 1.47, H148 1.47, Cl147 2.04, Cl146 2.12", "Cl146": "Si145 2.12, Ge11 2.73", "H148": "Si145 1.47"}, "loewdin_charges_e": {"Ge10": -0.14, "Ge11": 0.2, "Si145": 0.88, "Cl146": -0.16, "H148": -0.09, "mean of all atoms": 0.03}, "gap_eV": {"r²SCAN+rVV10": 0.73, "HSE06-D3(BJ)": 1.07}, "dipole_e_Å": 0.02, "other_bonds_since_the_reactants": "Ge11–Cl146 formed"}, {"state": "the path's start", "is": "a minimum", "energy_eV": -0.34, "lengths_Å": {"Si145–Ge15": 3.76, "H148–Ge11": 2.67, "Si145–H148": 1.48}}, {"state": "the saddle", "is": "a saddle", "energy_eV": -0.02, "lengths_Å": {"Si145–Ge15": 2.7, "H148–Ge11": 1.89, "Si145–H148": 1.64}, "angles_deg": {"H148–Si145–Ge15": 74, "Si145–H148–Ge11": 170}, "imaginary_wavenumber_per_cm": 100, "stiff_vibrations_per_cm": [1322, 2192], "bonded_neighbours_Å": {"Ge11": "H148 1.89, Ge27 2.43, Ge23 2.51, Ge12 2.58", "Ge15": "Ge27 2.44, Ge16 2.50, Ge31 2.51, Si145 2.70", "Si145": "H149 1.48, H148 1.64, Cl146 2.07, Cl147 2.09, Ge15 2.70", "H148": "Si145 1.64, Ge11 1.89"}, "loewdin_charges_e": {"Ge11": 0.16, "Ge15": -0.06, "Si145": 0.82, "H148": -0.1, "mean of all atoms": 0.03}, "gap_eV": {"r²SCAN+rVV10": 0.77, "HSE06-D3(BJ)": 1.12}, "dipole_e_Å": -0.45}, {"state": "the path's end", "is": "a minimum", "energy_eV": -1.47, "lengths_Å": {"Si145–Ge15": 2.36, "H148–Ge11": 1.54, "Si145–H148": 4.02}, "stiff_vibrations_per_cm": [2040, 2225], "bonded_neighbours_Å": {"Ge11": "H148 1.54, Ge27 2.45, Ge23 2.46, Ge12 2.58", "Ge15": "Si145 2.36, Ge31 2.45, Ge27 2.46, Ge16 2.50", "Si145": "H149 1.48, Cl147 2.05, Cl146 2.06, Ge15 2.36", "H148": "Ge11 1.54"}, "loewdin_charges_e": {"Ge11": 0.07, "Ge15": -0.06, "Si145": 0.83, "H148": -0.02, "mean of all atoms": 0.03}, "gap_eV": {"r²SCAN+rVV10": 0.73, "HSE06-D3(BJ)": 1.06}, "dipole_e_Å": -0.19}]}, "structures": {"about": "Positions in Å of the reacting groups and the atoms that hold them, with the vacuum along +z. The slab is periodic in its plane, so two bonded atoms may be printed a cell apart. The minima and saddles are r²SCAN+rVV10's.", "the path's start": "Ge11 8.97 8.01 14.93; Ge12 11.38 8.01 15.75; Ge15 8.66 11.99 15.71; Ge16 11.05 12.00 14.89; Ge23 8.08 5.87 14.14; Ge27 8.09 10.13 14.11; Ge31 8.09 13.88 14.13; Si145 7.30 9.56 18.24; Cl146 5.70 10.49 17.35; Cl147 6.68 7.80 19.06; H148 8.30 9.23 17.20; H149 7.83 10.44 19.30", "the saddle": "Ge11 8.92 8.14 15.15; Ge12 11.42 8.04 15.78; Ge15 8.70 11.82 15.42; Ge16 11.13 11.96 14.86; Ge23 8.08 5.95 14.24; Ge27 8.11 10.03 13.86; Ge31 8.05 13.91 14.18; Si145 7.96 10.45 17.63; Cl146 5.94 10.44 17.16; Cl147 8.28 9.04 19.15; H148 8.52 9.32 16.57; H149 8.22 11.66 18.44", "the path's end": "Ge11 8.80 7.97 15.38; Ge12 11.34 8.00 15.80; Ge15 8.73 12.00 15.22; Ge16 11.21 11.99 14.89; Ge23 8.12 5.95 14.14; Ge27 8.08 9.92 14.07; Ge31 8.05 14.02 14.03; Si145 8.03 11.95 17.47; Cl146 6.06 11.36 17.48; Cl147 9.16 10.59 18.51; H148 8.06 8.00 16.73; H149 8.10 13.23 18.21"}, "run_times": ["relaxations with the learned potential PET-MAD and D3(BJ) (144 atoms): 27 s on 8 vCPUs (AMD EPYC).", "r²SCAN+rVV10 relaxation in our DFT code, with the learned potential PET-MAD choosing the steps, 14 runs (144 to 151 atoms): 70 to 838 s each on 16 vCPUs (AMD EPYC, Intel Xeon).", "r²SCAN+rVV10 single point in our DFT code, with a search for lower electronic states, 13 runs (144 to 149 atoms): 153 to 1,119 s each on 16 vCPUs (AMD EPYC, AMD EPYC 9755, Intel Xeon).", "search for the step's paths with the learned potential PET-MAD and D3(BJ) (149 atoms): 6,316 s on 16 vCPUs (AMD EPYC).", "r²SCAN+rVV10 relaxation of a molecule in our DFT code, with the learned potential PET-MAD choosing the steps (5 atoms): 17 s on 8 vCPUs (AMD EPYC).", "r²SCAN+rVV10 single point of a molecule in our DFT code, with a search for lower electronic states (5 atoms): 21 s on 8 vCPUs (AMD EPYC).", "r²SCAN+rVV10 search for saddles and their ends in our DFT code, with the learned potential PET-MAD choosing the steps (149 atoms): 3,798 s on 16 vCPUs (AMD EPYC).", "search for the lowest product with the learned potential PET-MAD and D3(BJ) (149 atoms): 316 s on 16 vCPUs (Intel Xeon).", "rev-vdW-DF2 single point in our DFT code, with a search for lower electronic states, 2 runs (144 to 149 atoms): 159 to 446 s each on 16 vCPUs (AMD EPYC, AMD EPYC 9755).", "RPBE single point in our DFT code, with a search for lower electronic states, 2 runs (144 to 149 atoms): 130 to 384 s each on 16 vCPUs (AMD EPYC, AMD EPYC 9755).", "HSE06-D3(BJ) single point in our DFT code, with a search for lower electronic states (149 atoms): 41 s on one H100.", "rev-vdW-DF2 single point of a molecule in our DFT code, with a search for lower electronic states (5 atoms): 11 s on 8 vCPUs (AMD EPYC).", "RPBE single point of a molecule in our DFT code, with a search for lower electronic states (5 atoms): 7 s on 8 vCPUs (AMD EPYC).", "HSE06-D3(BJ) single point of a molecule in our DFT code, with a search for lower electronic states (5 atoms): 16 s on 8 vCPUs (AMD EPYC).", "HSE06-D3(BJ) single point in our DFT code, with a search for lower electronic states (144 atoms): 44 s on one H200.", "rev-vdW-DF2 single points on 3 structures in our DFT code, with a search for lower electronic states (149 atoms): 839 s on 16 vCPUs (AMD EPYC).", "RPBE single points on 3 structures in our DFT code, with a search for lower electronic states (149 atoms): 681 s on 16 vCPUs (AMD EPYC).", "HSE06-D3(BJ) single points on 3 structures in our DFT code, with a search for lower electronic states (149 atoms): 106 s on one H200.", "r²SCAN+rVV10 force constants by finite differences in our DFT code, 4 runs (144 to 149 atoms): 954 to 3,486 s each on 16 vCPUs (AMD EPYC).", "r²SCAN+rVV10 force constants by finite differences in our DFT code (5 atoms): 58 s on 8 vCPUs (AMD EPYC)."]}